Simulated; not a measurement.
{"formula": "TaPd8Al2", "space_group": "C2/m", "property": "optical response and colour of a metal", "method": {"name": "r²SCAN", "program": "dft", "known_error": "In our tests on 21 metals, its reflectance near 633 nm missed the measured one by 4 percentage points in the median, but by 19 to 28 in copper, TiN and AuAl₂, and in an earlier test by 38 in VN."}, "notes": ["The spectrum is that of independent particles, without local fields or spin–orbit coupling. The free electrons' damping isn't calculated, but taken as 0.1 eV. The transitions between bands are smeared by 0.1 eV, and their lifetimes, which would smooth peaks and dips, are left out.", "A reflectance is a flat surface's at normal incidence, and the colour is that of its mirror reflection in daylight. They and ε are means over polarisations. The film is free-standing and has that mean ε, and the sunlight is AM1.5G. The sphere is far smaller than the wavelength, and a value for a range is a mean over photon energy.", "The lowest plasmon is taken as the first energy at which ε₁ rises through zero with an ε₂ under 2, or under 5 if that zero is sharp."], "structure": {"cell": {"a": 13.735, "b": 4.032, "c": 6.295, "beta": 110.75}, "sites": [["Ta", "2a", 0, 0, 0], ["Pd", "4i", 0.1099, 0, 0.4599], ["Pd", "4i", 0.1779, 0, 0.9283], ["Pd", "4i", 0.35, 0, 0.7945], ["Pd", "4i", 0.4618, 0, 0.2686], ["Al", "4i", 0.2859, 0, 0.3446]], "relaxed_in": "r²SCAN", "starting_structure": "a calculated one from the Alexandria database"}, "values": {"unscreened_plasma_energy_of_free_electrons_eV": 3.56, "least_unscreened_plasma_energy_over_polarisations_eV": 3.08, "polarisation_of_plasmon_and_onset": "in the direction in which the crystal conducts best", "lowest_plasmon_eV": null, "interband_onset_eV": null, "reflectance_percent": {"450 nm": 61, "550 nm": 57, "633 nm": 55, "650 nm": 55}, "permittivity_at_633_nm": {"ε1": 3.5, "ε2": 25}, "interband_ε2": {"0.5 eV": 88, "0.75 eV": 47, "1 eV": 34, "1.25 eV": 27, "1.5 eV": 25, "2 eV": 25, "3 eV": 17, "5 eV": 6.2}, "colour_CIELAB": {"L*": 80, "a*": 0, "b*": -3, "C*": 3}, "sunlight_absorbed_by_an_opaque_piece_percent": 40, "daylight_through_a_10_nm_film_percent": 17, "width_of_hyperbolic_range_eV": 0.0, "absorption_of_a_small_sphere_in_water_um2_per_um3": {"400 to 700 nm": 12, "700 to 1350 nm": 5.0}, "mean_interband_ε2_from_800_to_2500_nm": 39}, "ground_state": {"method": "r²SCAN", "program": "dft", "energy_above_hull_meV_per_atom": 57, "magnetic_order": "none"}, "notes_on_the_results": {"notes": ["The free electrons' plasma energy is 3.56 eV (3.8 along b, 3.8 at 33° from c and 3.1 at 13° from a). The plasmon is given for light polarised in the direction in which the crystal conducts best. That polarisation's ε₁ first rises through zero at 1.31 eV, but with an ε₂ of 26 that is too damped to count as a plasmon. That polarisation has no plasmon up to 24 eV.", "For light polarised in the direction in which the crystal conducts best, the ε₂ of the transitions between bands is already over 1 at 0.3 eV, the lowest energy that is looked at, so no onset is given.", "At 633 nm, by axis, ε is −1.2 + 27i perpendicular to the bc plane, 4.9 + 25i along b and 6.8 + 24i along c. Depending on the polarisation, the reflectance runs from 53 to 59%, a contrast of 6 points.", "The absorption of a small sphere of it in water has no strong, clear peak between 0.5 and 5 eV, but rises to 80 μm² per μm³ by 5 eV. The sphere's plasmon needs ε₁ near −3.5 and a small ε₂.", "From 1.84 eV to 2.56 eV, ε₁ is negative for one polarisation and positive for another, and that is the widest of several such stretches. But to count as hyperbolic it has to be larger in size than ε₂ in both, and no such range is 0.05 eV wide. Within that stretch it comes nearest at 2.39 eV, where ε is −3.5 + 26i at 54° from a and 3.5 + 26i at 33° from c."]}, "run_times": {"this_property": ["r²SCAN single point with independent-particle optics (11 atoms, 432 k-points, 180 bands, k·p interpolation between the k-points): 2.8 min on 16 vCPUs (Intel Xeon)."]}}